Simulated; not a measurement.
{"formula": "In2SnSe5", "space_group": "P1", "property": "piezoelectric response", "method": {"name": "r²SCAN+rVV10, from the Berry phases and stresses of strained cells, the Born charges and the vibrations at Γ, at 0 K, with the response to a field in r²SCAN", "program": "dft", "known_error": "In our tests of r²SCAN on three crystals like wurtzite, d₃₃ was 2 to 20% from the measured one, and a soft crystal's coefficients, or those whose electrons' and atoms' parts largely cancel, can be much further off."}, "notes": ["The coefficients are the independent ones of one domain, in Voigt's notation, with x along a and y in the plane of a and b. e is for a held strain, and d for a free crystal. Both change sign in the inverted crystal.", "The values leave out spin–orbit coupling.", "The remaining notes are on the crystal's structure and ground state.", "The gap in r²SCAN+rVV10 is typically 20 to 30% too narrow, by our tests."], "values": {"largest_longitudinal_e_C_per_m2": 0.41, "largest_longitudinal_d_pC_per_N": 15.8, "largest_shear_d_pC_per_N": 28.9, "size_of_hydrostatic_d_pC_per_N": 3.5, "largest_longitudinal_g_mV_m_per_N": 163, "largest_thickness_coupling_k2_percent": 3.4, "largest_shear_thickness_coupling_k2_percent": 5.5, "largest_clamped_film_e31f_C_per_m2": 0.48, "largest_harvesting_figure_GPa": 2.0, "e_C_per_m2": {"e11": -0.06, "e12": 0.03, "e13": 0.28, "e14": -0.17, "e15": 0.08, "e16": -0.12, "e21": -0.04, "e22": 0.0, "e23": 0.23, "e24": -0.04, "e25": -0.13, "e26": -0.01, "e31": 0.08, "e32": 0.06, "e33": 0.09, "e34": 0.08, "e35": 0.24, "e36": -0.04}, "d_pC_per_N": {"d11": -5.4, "d12": -2.1, "d13": 7.1, "d14": -13.4, "d15": 7.5, "d16": -4.6, "d21": -0.5, "d22": -2.5, "d23": 5.5, "d24": -1.0, "d25": -12.1, "d26": -7.2, "d31": -2.9, "d32": 0.0, "d33": 5.3, "d34": 7.5, "d35": 25.0, "d36": 11.9}}, "structure": {"cell": {"a": 6.569, "b": 6.496, "c": 6.997, "alpha": 70.4, "beta": 70.43, "gamma": 69.76}, "sites": [["In", "1a", 0, 0, 0], ["In", "1a", 0.4419, 0.3858, 0.8248], ["Sn", "1a", 1.0078, 0.5874, 0.5747], ["Se", "1a", 0.0105, 0.6144, 0.9385], ["Se", "1a", 0.2162, 0.8541, 0.2907], ["Se", "1a", 0.2765, 0.1749, 0.6564], ["Se", "1a", 0.6005, 0.213, 0.1382], ["Se", "1a", 0.6604, 0.6114, 0.4888]], "relaxed_in": "r²SCAN+rVV10", "starting_structure": "a calculated one from the Alexandria database"}, "ground_state": {"method": "r²SCAN+rVV10", "program": "dft", "energy_above_hull_meV_per_atom": 112, "magnetic_order": "none"}, "notes_on_the_results": {"notes": ["Elastic constants, with the atoms free and no field: C₁₁ = 53.4, C₁₂ = 9.7, C₁₃ = 17.1, C₂₂ = 20.0, C₂₃ = 12.8, C₃₃ = 43.7, C₄₄ = 11.6, C₅₅ = 13.6 and C₆₆ = 11.0 GPa, among others.", "The longitudinal e is largest in size along (x, y, z) = (0.62, −0.17, 0.77), at +0.41 C/m². Of that, −0.31 comes from the electrons with the atoms held, and +0.72 from the atoms' shifts.", "A plate's most nearly longitudinal thickness vibration has a coupling k² of up to 3.4%, with the plate's normal along (x, y, z) = (0.45, 0.14, 0.88). Along it, the static permittivity with the cell held is 10.2, and the stiffness against stretching is 41 GPa. A shear thickness vibration's k² is up to 5.5%, with the normal along (x, y, z) = (−0.06, 0.07, 1.00). Its motion is along (x, y, z) = (0.92, 0.37, 0.14), with an e of 0.24 C/m² in size and a stiffness at zero field of 11.8 GPa. The static permittivity along that normal is 9.4.", "In a film that its substrate holds in the plane, the transverse coefficient e₃₁,f, which is the charge on its faces for a stretch in the plane, is up to 0.48 C/m² in size, with the film's normal along (x, y, z) = (0.80, 0.57, 0.15). With that normal, e₃₁,f is +0.48 C/m² for a stretch along (x, y, z) = (0.10, −0.38, 0.92), against +0.09 for one across that. Of the +0.48, −0.30 comes from the electrons with the atoms held, and +0.78 from the atoms' shifts. The harvesting figure e₃₁,f²/ε is up to 2.0 GPa, with the normal along (x, y, z) = (0.80, 0.58, 0.16), where the film's relative permittivity is 13.2.", "In size, the largest longitudinal d is 15.8 pC/N, along (x, y, z) = (0.49, 0.05, 0.87). The largest voltage coefficient g of a plate with electrodes on its faces, which is d over the free crystal's permittivity, both along its normal, is 163 mV m/N, along (x, y, z) = (0.45, 0.06, 0.89). The largest shear coefficient of any cut is 28.9 pC/N in size, with the field along (x, y, z) = (0.08, −0.70, 0.71), and the shear in the plane normal to the field. The hydrostatic coefficient, which is the polarisation that an equal pressure on all sides gives, is 3.5 pC/N in size."]}, "run_times": {"this_property": ["r²SCAN+rVV10 finite-difference Γ-point phonons with their ground state (8 atoms, 100 k-points): 2.6 min on 16 vCPUs (AMD EPYC).", "r²SCAN DFPT permittivity and Born charges with their ground state (8 atoms, 100 k-points, further k-points of its own for the field's response): 3.1 min on 16 vCPUs (Intel Xeon).", "r²SCAN+rVV10 single point with Berry-phase polarisation, 13 runs (8 atoms, 5×5×5 k-mesh): 9 to 35 s each on 16 vCPUs, summing to 3.0 min.", "Together these used 2.4 vCPU-hours."]}}